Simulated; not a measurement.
{"formula": "Li7Sr2CuN4", "space_group": "Imm2", "property": "Bader charges", "method": {"name": "r²SCAN, with Bader's analysis of the density", "program": "our DFT code", "known_error": "In our tests on over 100 crystals, our DFT code's and VASP's mean charges of an element differed by 0.01 e in the median, and by about 0.3 e at most, in perchlorates, where our DFT code's match a calculation with all the electrons."}, "notes": ["Sites are numbered by element in the order of the structure's list, and are given only where an element's atoms differ by 0.05 e or more.", "A Bader charge is not an oxidation state: in a salt it's usually smaller, and in an alloy it also counts how the atoms share the space.", "Our own script averages the atoms' charges, and gives any maximum of the density on a bond between two like atoms of a non-metal or metalloid to those atoms."], "structure": {"cell": {"a": 3.706, "b": 3.812, "c": 27.11}, "sites": [["Li", "2a", 0, 0, 0], ["Li", "2a", 0, 0, 0.1463], ["Li", "2a", 0, 0, 0.4693], ["Li", "2a", 0, 0, 0.6741], ["Li", "2b", 0, 0.5, 0.3953], ["Li", "2b", 0, 0.5, 0.7171], ["Li", "2b", 0, 0.5, 0.9259], ["Sr", "2a", 0, 0, 0.5724], ["Sr", "2b", 0, 0.5, 0.8227], ["Cu", "2b", 0, 0.5, 0.2503], ["N", "2a", 0, 0, 0.3908], ["N", "2a", 0, 0, 0.7528], ["N", "2b", 0, 0.5, 0.0034], ["N", "2b", 0, 0.5, 0.6398]], "relaxed_in": "r²SCAN", "starting_structure": "a calculated one from the Materials Project"}, "values": {"mean_charges_e": {"Li": 0.85, "Sr": 1.37, "Cu": 0.13, "N": -2.2}, "charges_of_unlike_sites_e": {"N1": -2.35, "N2": -1.76, "N3": -2.37, "N4": -2.32}, "mean_basin_volumes_Å3": {"Li": 3.5, "Sr": 20.2, "Cu": 21.6, "N": 26.2}}, "ground_state": {"method": "r²SCAN", "program": "our DFT code", "energy_above_hull_meV_per_atom": 8, "magnetic_order": "none"}, "notes_on_the_results": {"notes": ["The remaining notes are on the crystal's structure and ground state.", "At its size, the gap in r²SCAN is typically 20 to 40% too narrow, by our tests, and can be under half the real one."]}, "run_times": {"this_property": ["Our DFT code, r²SCAN single point with Bader charges (14 atoms, 200 k-points): 69 s on 4 vCPUs (Intel Xeon)."]}}